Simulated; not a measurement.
{"formula": "CuIn2AsSe2", "space_group": "I-4m2", "property": "plasma frequency and Fermi velocity", "method": {"name": "r²SCAN+rVV10", "program": "The DFT code and BoltzTraP2 26.3.1", "known_error": "In our tests on 28 metals, its plasma frequencies missed the measured ones by 13% in the median and were mostly too high, most of all in the magnets Fe and FeSn, at 1.7 and 2.6 times the measured."}, "notes": ["The remaining notes are on the crystal's structure and ground state.", "r²SCAN+rVV10 puts Cu's and Ag's filled d levels too high, so such a compound's gap is typically 0.6 to 1.1 eV too narrow, and can close."], "caution": "Some of these results are doubtful; see the notes after them.", "values": {"plasma_frequency_eV": null, "rms_fermi_velocity_1e5_m_per_s": null, "resistivity_times_mean_free_path_1e-16_ohm_m2": null}, "structure": {"cell": {"a": 4.189, "c": 17.451}, "sites": [["Cu", "2a", 0, 0, 0], ["In", "4e", 0, 0, 0.3391], ["As", "2c", 0, 0.5, 0.25], ["Se", "4f", 0, 0.5, 0.57]], "relaxed_in": "r²SCAN+rVV10", "starting_structure": "a calculated one from the Materials Project"}, "ground_state": {"method": "r²SCAN+rVV10", "program": "dft", "energy_above_hull_meV_per_atom": 9, "magnetic_order": "none"}, "notes_on_the_results": {"notes": ["BoltzTraP2 interpolated the bands from 335 irreducible k-points. The sums over the Fermi surface are at 300 K, without spin–orbit coupling. The plasma frequency is Drude's, unscreened. All electrons are taken to have one mean free path λ, which isn't calculated. Correlations that make electrons heavier are left out. The figures below failed a check, so they are only a guide, and aren't given as values.", "The plasma frequency is 0.21 eV in all directions. The root-mean-square velocity is 3.84 × 10⁵ m/s. On their own k-mesh, these sums have 0.003 states per eV and atom at the Fermi level.", "The resistivity times λ is 6100 × 10⁻¹⁶ Ω m² in the ab plane and 5900 along c, with a harmonic mean of 6000. A product of over 999 isn't given as a value, since it is only rough, and the k-mesh's noise can make it far too low.", "With under 0.02 states per eV and atom at the Fermi level the sums are unsure, since the k-meshes may miss or misjudge such small pockets of carriers. The valence and conduction bands overlap by next to nothing, if at all, so the number of carriers depends strongly on the temperature."]}, "run_times": {"this_property": ["r²SCAN+rVV10 single point with band energies (6 atoms, 400 k-points, bands at 60 k-points): 20 s on 4 vCPUs (AMD EPYC).", "r²SCAN+rVV10 single point with band energies, 4 runs (6 atoms, 400 k-points): from 13 s (bands at 320 k-points) to 25 s (bands at 157 k-points) on 16 vCPUs, summing to 67 s.", "BoltzTraP2, band interpolation and Boltzmann transport, 3 runs (6 atoms, 4 bands): from 3 s (157 irreducible k-points) to 4 s (335 irreducible k-points) on 4 vCPUs (Intel Xeon), summing to 11 s.", "Together these used 20 vCPU-minutes."]}}